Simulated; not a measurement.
{"formula": "Ca4HgCdPb2", "space_group": "R-3m", "property": "plasma frequency and Fermi velocity", "method": {"name": "r²SCAN", "program": "The DFT code and BoltzTraP2 26.3.1", "known_error": "In our tests on 28 metals, its plasma frequencies missed the measured ones by 13% in the median and were mostly too high, most of all in the magnets Fe and FeSn, at 1.7 and 2.6 times the measured."}, "notes": ["BoltzTraP2 interpolated the bands from 16243 irreducible k-points. The sums over the Fermi surface are at 300 K, without spin–orbit coupling. The plasma frequency is Drude's, unscreened. All electrons are taken to have one mean free path λ, which isn't calculated. Correlations that make electrons heavier are left out."], "caution": "Some of these results are doubtful; see the notes after them.", "structure": {"cell": {"a": 5.447, "c": 26.66}, "sites": [["Ca", "6c", 0, 0, 0.1238], ["Ca", "6c", 0, 0, 0.374], ["Hg", "3a", 0, 0, 0], ["Cd", "3b", 0, 0, 0.5], ["Pb", "6c", 0, 0, 0.249]], "relaxed_in": "r²SCAN", "starting_structure": "a calculated one from the Alexandria database"}, "values": {"plasma_frequency_eV": 1.12, "rms_fermi_velocity_1e5_m_per_s": 3.88, "resistivity_times_mean_free_path_1e-16_ohm_m2": 177, "lowest_plasma_frequency_eV": 1.12, "highest_plasma_frequency_eV": 1.13, "resistivity_times_mean_free_path_along_best_axis_1e-16_ohm_m2": 176, "resistivity_times_mean_free_path_along_worst_axis_1e-16_ohm_m2": 177}, "ground_state": {"method": "r²SCAN", "program": "dft", "energy_above_hull_meV_per_atom": 0, "magnetic_order": "none"}, "notes_on_the_results": {"notes": ["The plasma frequency is 1.13 eV in the ab plane and 1.12 along c, with a root mean square of 1.12. On their own k-mesh, these sums have 0.092 states per eV and atom at the Fermi level.", "The resistivity times λ is 176 × 10⁻¹⁶ Ω m² in the ab plane and 177 along c, with a harmonic mean of 177.", "In this method it has few carriers, whose number rests on a slight overlap of the bands, so these figures are only rough.", "The remaining notes are on the crystal's structure and ground state.", "The ground state's bands, in r²SCAN, touch or overlap only slightly, and that functional can close a real gap.", "Spin–orbit coupling takes the ground state's density of states at the Fermi level from 0.12 to 0.15 per eV per atom."]}, "run_times": {"this_property": ["r²SCAN single point with band energies, 2 runs (8 atoms, 196 k-points): 26 s (bands at 48 k-points) and 42 s (bands at 98 k-points) on 4 vCPUs (Intel Xeon).", "r²SCAN single point with band energies, 17 runs (8 atoms, 196 k-points): from 11 s (bands at 290 k-points) to 91 s (bands at 2,707 k-points) on 16 vCPUs, summing to 14 min.", "BoltzTraP2, band interpolation and Boltzmann transport, 5 runs (8 atoms, 5 bands): from 5 s (48 irreducible k-points) to 24 s (1,794 irreducible k-points) on 4 vCPUs (AMD EPYC), summing to 58 s.", "BoltzTraP2, band interpolation and Boltzmann transport, 2 runs (8 atoms, 5 bands): 2.1 min (5,538 irreducible k-points) and 21 min (16,243 irreducible k-points) on 32 vCPUs.", "Together these used 16 vCPU-hours."]}}